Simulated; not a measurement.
{"formula": "LaMgBi2", "space_group": "P4/mmm", "property": "electric field gradients and quadrupole couplings", "method": {"name": "r²SCAN+rVV10", "program": "dft", "known_error": "In our tests on 74 crystals, 83 quadrupole couplings of various elements lay typically 10% from the measured ones, and within 25% four times in five, though small ones can be far off."}, "notes": ["The gradients are for atoms at rest. Vzz is the tensor's principal value of largest size. A coupling is the size of eQVzz/h, for the isotope's tabulated quadrupole moment Q (Stone, IAEA, INDC(NDS)-0833, 2021, and for Bi arXiv:2503.19488). The gradients are calculated with harder PAW data than usual, which can change the gradients at elements other than Bi by about a tenth.", "Spin–orbit coupling is left out, which can move the gradients at and beside Bi. In our tests it moved some heavy elements' by next to nothing, and Bi's in Bi₂Se₃ by over half."], "caution": "Some of these results are doubtful; see the notes after them.", "values": {"sites": {"La": {"Vzz_1e21_V_per_m2": -4.3, "asymmetry": 0.0, "isotope": "139La", "quadrupole_coupling_size_MHz": 21.4, "highest_NQR_line_MHz": 4.59}, "Mg": {"Vzz_1e21_V_per_m2": 0.49, "asymmetry": 0.0, "isotope": "25Mg", "quadrupole_coupling_size_MHz": 2.34, "highest_NQR_line_MHz": 0.703}, "Bi": {"Vzz_1e21_V_per_m2": 67.9, "asymmetry": 0.17, "Vzz_axis": "at right angles to c", "isotope": "209Bi", "quadrupole_coupling_size_MHz": 693, "highest_NQR_line_MHz": 115}}}, "structure": {"cell": {"a": 5.167, "c": 4.373}, "sites": [["La", "1a", 0, 0, 0], ["Mg", "1c", 0.5, 0.5, 0], ["Bi", "2e", 0, 0.5, 0.5]], "relaxed_in": "r²SCAN+rVV10", "starting_structure": "a calculated one from the Alexandria database"}, "ground_state": {"method": "r²SCAN+rVV10", "program": "dft", "energy_above_hull_meV_per_atom": 145, "magnetic_order": "none"}, "notes_on_the_results": {"notes": ["By Löwdin's projections, Bi's p orbital along the axis of Vzz holds 1.15 electrons, and the two across it 1.28 each on average. These counts move charge from anions to cations, so they compare only between sites with like neighbours, and to about 0.03 electron. In our tests an imbalance of under 0.2 electron followed the gradient poorly.", "At La and Mg, a coarser mesh of k-points may change the gradient by up to a quarter, or by 0.04 × 10²¹ V/m² where it is small.", "The remaining notes are on the crystal's structure and ground state.", "Another structure of this formula, one from Alexandria in space group P4/nmm, lies 97 meV per atom below the crystal."]}, "run_times": {"this_property": ["r²SCAN+rVV10 single point with electric field gradients, 2 runs (4 atoms, 800 eV cutoff): 35 s (3,146 k-points) and 51 s (8,704 k-points) on 16 vCPUs (Intel Xeon).", "r²SCAN+rVV10 single point (4 atoms, 1,782 k-points): 35 s on 4 vCPUs (Intel Xeon).", "Together these used 25 vCPU-minutes."]}}